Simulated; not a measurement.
{"formula": "Ca3InAs2N", "space_group": "Immm", "property": "Seebeck coefficient against doping and temperature", "of": {"carriers": "electrons"}, "method": {"name": "Boltzmann equation at a constant relaxation time, on HSE06's bands with spin–orbit coupling, as our own script fitted them to its levels and r²SCAN's", "program": "The DFT code and BoltzTraP2 26.3.1", "known_error": "In our tests on five undoped semimetals at 300 K, it had the wrong sign in two, and missed the measured coefficients by 8 to 79 μV/K, while it gave another, Fe₂VAl, a false gap of about 1 eV. In later tests with the DFT code on ScAs and WSi₂, whose bands overlap by over 1 eV, it had the right signs, and missed their small coefficients by up to 7 μV/K. In our tests on 16 doped crystals with gaps under 1 eV in r²SCAN, it missed 66 measured coefficients by 20 μV/K in the median, and nine in ten by under 70."}, "notes": ["BoltzTraP2 interpolated the bands from 188 k-points that symmetry leaves distinct, and misses further points near the edges by about 2 meV.", "The undoped values hang on the gap, and the coefficient above all on the assumption that electrons and holes have the same relaxation time.", "Each mass is that of one parabolic band with as many electrons and the same conductivity or Seebeck coefficient. Those are of the electrons alone, and count the undoped crystal's own among them.", "The values without an axis are for grains of all orientations side by side.", "While one sign of carrier conducts, the coefficient depends on how the relaxation time changes with energy, and not on its length. The second set of values has scattering in proportion to the density of states, which in doped crystals missed measurements by more, nearly always falling short, and sometimes had the wrong sign.", "Doping only moves the Fermi level in the static crystal's bands, which is crude at 10²¹ per cm³. Phonon drag and polarons are left out, and whether the crystal can be so doped or so heated isn't calculated."], "caution": "Some of these results are doubtful; see the notes after them.", "structure": {"cell": {"a": 4.421, "b": 4.594, "c": 15.184}, "sites": [["Ca", "2a", 0, 0, 0], ["Ca", "4j", 0.5, 0, 0.335], ["In", "2c", 0.5, 0.5, 0], ["As", "4j", 0.5, 0, 0.1374], ["N", "2d", 0.5, 0, 0.5]], "relaxed_in": "r²SCAN", "starting_structure": "a calculated one from the Alexandria database"}, "values": {"net_doping_per_cm3": [1e+18, 1e+19, 1e+20, 1e+21], "seebeck_coefficient_microvolt_per_K": {"300 K": [-97, -62, -49, null], "600 K": [-94, -114, -91, null], "900 K": [-97, -128, -128, null]}, "seebeck_coefficient_with_scattering_by_density_of_states_microvolt_per_K": {"300 K": [-45, -12, 17, null], "600 K": [-50, -21, 32, null], "900 K": [-48, -33, 24, null]}, "seebeck_coefficient_by_axis_microvolt_per_K": {"a": {"300 K": [-44, -69, -68, null], "600 K": [24, -111, -124, null], "900 K": [2, -86, -171, null]}, "b": {"300 K": [-118, -66, -42, null], "600 K": [-144, -124, -81, null], "900 K": [-154, -157, -119, null]}, "c": {"300 K": [-89, -52, -53, null], "600 K": [-74, -96, -88, null], "900 K": [-62, -98, -115, null]}}, "conductivity_over_relaxation_time_1e18_per_ohm_m_s": {"300 K": [0.59, 2.6, 13, null], "600 K": [1.3, 2.5, 13, null], "900 K": [2.6, 3.2, 12, null]}, "conductivity_over_relaxation_time_by_axis_1e18_per_ohm_m_s": {"a": {"300 K": [0.24, 0.88, 6.9, null], "600 K": [0.62, 0.95, 6.9, null], "900 K": [1.4, 1.6, 6.9, null]}, "b": {"300 K": [0.87, 4.4, 22, null], "600 K": [2.0, 4.3, 21, null], "900 K": [3.9, 5.2, 20, null]}, "c": {"300 K": [0.66, 2.5, 10, null], "600 K": [1.3, 2.3, 9.9, null], "900 K": [2.4, 2.8, 9.2, null]}}, "undoped_seebeck_coefficient_microvolt_per_K": {"300 K": -79, "600 K": -84, "900 K": -92}, "undoped_seebeck_coefficient_with_scattering_by_density_of_states_microvolt_per_K": {"300 K": -79, "600 K": -55, "900 K": -50}, "undoped_seebeck_coefficient_by_axis_microvolt_per_K": {"a": {"300 K": 46, "600 K": 51, "900 K": 13}, "b": {"300 K": -126, "600 K": -143, "900 K": -154}, "c": {"300 K": -76, "600 K": -64, "900 K": -57}}, "undoped_conductivity_over_relaxation_time_1e18_per_ohm_m_s": {"300 K": 0.41, "600 K": 1.2, "900 K": 2.5}, "undoped_conductivity_over_relaxation_time_by_axis_1e18_per_ohm_m_s": {"a": {"300 K": 0.21, "600 K": 0.62, "900 K": 1.4}, "b": {"300 K": 0.56, "600 K": 1.8, "900 K": 3.8}, "c": {"300 K": 0.47, "600 K": 1.2, "900 K": 2.3}}, "undoped_carriers_of_each_sign_per_cm3": {"300 K": 7.3e+17, "600 K": 3.6e+18, "900 K": 1.1e+19}, "fermi_level_above_the_conduction_band_bottom_eV": {"300 K": [0.06, 0.2, 0.45, null], "600 K": [0.1, 0.18, 0.43, null], "900 K": [0.13, 0.17, 0.39, null]}, "conductivity_mass_in_electron_masses": {"300 K": [0.063, 0.11, 0.22, null], "600 K": [0.099, 0.12, 0.22, null], "900 K": [0.14, 0.15, 0.24, null]}, "seebeck_mass_in_electron_masses": {"300 K": [0.052, 0.098, 0.36, null], "600 K": [0.086, 0.11, 0.35, null], "900 K": [0.15, 0.17, 0.36, null]}, "highest_power_factor_over_relaxation_time_1e10_W_per_m_K2_s": {"300 K": 3.5, "600 K": 13, "900 K": 25}, "doping_at_that_power_factor_per_cm3": {"300 K": 2e+20, "600 K": 2e+20, "900 K": 2e+20}, "seebeck_coefficient_at_that_power_factor_microvolt_per_K": {"300 K": -44, "600 K": -81, "900 K": -108}, "with_a_coefficient_of_at_least_100_microvolt_per_K": {"highest_power_factor_over_relaxation_time_1e10_W_per_m_K2_s": {"600 K": 4.6}, "doping_at_that_power_factor_per_cm3": {"600 K": 2e+19}, "seebeck_coefficient_at_that_power_factor_microvolt_per_K": {"600 K": -100}}, "gap_of_these_bands_eV": 0.02}, "ground_state": {"method": "r²SCAN", "program": "dft", "energy_above_hull_meV_per_atom": 43, "magnetic_order": "none"}, "notes_on_the_results": {"notes": ["The bands are r²SCAN's, corrected by a fit to HSE06's own levels at 92 k-points. Near the edges the fit misses a point that is left out of it by about 20 meV, on average.", "The bands have a gap of 0.02 eV, against a gap of 0.01 eV in r²SCAN with spin–orbit coupling. A narrow gap or an overlap can change much with the method, and these results with it. HSE06 was made self-consistent on a thin k-mesh, which can widen a narrow gap by about 0.05 eV.", "Within 0.3 eV of their bottom, the conduction bands have minima at Γ (one valley). Near the valence band's top the fit misses one of HSE06's own levels by 26 meV.", "If the real crystal has a gap, even HSE06 may leave it too narrow or closed, since the structure was relaxed without one, which can move the bonds that set it.", "The undoped crystal's own electrons and holes change the coefficient by 10 μV/K or more up to 10¹⁸ per cm³ at 300 K, up to 10¹⁹ at 600 K and up to 10¹⁹ at 900 K, and the second set's often at heavier doping and lower temperature too. Those values hang on the gap, and on giving electrons and holes the same relaxation time.", "A null Seebeck coefficient at one doping is where the Fermi level would lie over 0.5 eV beyond the gap, which wasn't calculated.", "The highest power factor is sought among the dopings of 10¹⁷ to 10²¹ per cm³ that give the coefficient the carriers' own sign, and leave the Fermi level within 0.5 eV of the gap. At 300, 600 and 900 K it is still rising at one of those limits. At 300 and 600 K its coefficient is under 100 μV/K in size, so the carriers' own conduction of heat would leave a poor thermoelectric.", "The remaining notes are on the crystal's structure and ground state.", "The ground state's bands, in r²SCAN, touch or overlap only slightly, and that functional can close a real gap."]}, "run_times": {"this_property": ["r²SCAN+SOC single point with band energies, 7 runs (7 atoms, 336 k-points): from 7 s (bands at 14 k-points) to 41 s (bands at 74 k-points) on 16 vCPUs, summing to 2.8 min.", "Gaussian-process model of a hybrid's correction to the bands, 5 runs: 1 to 2 s each on 4 vCPUs (AMD EPYC), summing to 9 s.", "HSE06+SOC single point with band energies, 4 runs (7 atoms, 32 k-points, light settings): from 32 s (bands at 24 k-points) to 2.5 min (bands at 19 k-points) on 16 vCPUs, summing to 5.5 min.", "BoltzTraP2, band interpolation and Boltzmann transport (7 atoms, 6 bands, 188 irreducible k-points): 15 s on 4 vCPUs (AMD EPYC).", "BoltzTraP2, band interpolation and search for valleys (7 atoms, 6 bands, 188 irreducible k-points): 13 s on 4 vCPUs (AMD EPYC).", "Together these used 2.2 vCPU-hours."]}}